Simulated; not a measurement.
{"formula": "YbCu2", "space_group": "P6_3/mmc", "property": "plasma frequency and Fermi velocity", "method": {"name": "r²SCAN", "program": "The DFT code and BoltzTraP2 26.3.1", "known_error": "In our tests on 28 metals, its plasma frequencies missed the measured ones by 13% in the median and were mostly too high, most of all in the magnets Fe and FeSn, at 1.7 and 2.6 times the measured."}, "notes": ["BoltzTraP2 interpolated the bands from 1440 irreducible k-points. The sums over the Fermi surface are at 300 K, without spin–orbit coupling. The plasma frequency is Drude's, unscreened. All electrons are taken to have one mean free path λ, which isn't calculated. Correlations that make electrons heavier are left out.", "The remaining notes are on the crystal's structure and ground state.", "A real form can lie above another if it is made at high pressure or temperature. DFT can also misrank two forms, as r²SCAN puts rutile above anatase, and hcp Co above bcc.", "r²SCAN binds trivalent Yb too weakly, by about 0.6 eV for each Yb atom beyond its usual error, and divalent YbCl₂ by 0.4, in our tests against measurement. It also puts Yb's filled 4f levels too high, which narrows the gap of a compound of divalent Yb or closes it."], "caution": "The crystal's structure or ground state is in some doubt; see the notes after the results.", "structure": {"cell": {"a": 5.174, "c": 8.412}, "sites": [["Yb", "4f", "1/3", "2/3", 0.0591], ["Cu", "2a", 0, 0, 0], ["Cu", "6h", 0.835, 0.67, 0.25]], "relaxed_in": "r²SCAN", "starting_structure": "a calculated one from the Materials Project"}, "values": {"plasma_frequency_eV": 2.51, "rms_fermi_velocity_1e5_m_per_s": 2.63, "resistivity_times_mean_free_path_1e-16_ohm_m2": 23.8, "lowest_plasma_frequency_eV": 2.27, "highest_plasma_frequency_eV": 2.93, "resistivity_times_mean_free_path_along_best_axis_1e-16_ohm_m2": 18.6, "resistivity_times_mean_free_path_along_worst_axis_1e-16_ohm_m2": 27.6}, "ground_state": {"method": "r²SCAN", "program": "dft", "energy_above_hull_meV_per_atom": 8, "magnetic_order": "none"}, "notes_on_the_results": {"notes": ["The plasma frequency is 2.27 eV in the ab plane and 2.93 along c, with a root mean square of 2.51. On their own k-mesh, these sums have 0.57 states per eV and atom at the Fermi level.", "The resistivity times λ is 27.6 × 10⁻¹⁶ Ω m² in the ab plane and 18.6 along c, with a harmonic mean of 23.8.", "The remaining notes are on the crystal's structure and ground state.", "The crystal lies 8 meV per atom above another structure of this formula, a measured one (COD 1524587) in space group Imma.", "Spin–orbit coupling takes the ground state's density of states at the Fermi level from 0.63 to 1.13 per eV per atom. So large a change may come from a sharp peak, and is then unreliable."]}, "run_times": {"this_property": ["r²SCAN single point with band energies (12 atoms, 320 k-points, bands at 48 k-points): 34 s on 4 vCPUs (Intel Xeon).", "r²SCAN single point with band energies, 11 runs (12 atoms, 320 k-points): from 7 s (bands at 105 k-points) to 43 s (bands at 320 k-points) on 16 vCPUs, summing to 3.2 min.", "BoltzTraP2, band interpolation and Boltzmann transport, 5 runs (12 atoms, 32 bands): from 12 s (48 irreducible k-points) to 37 s (1,440 irreducible k-points) on 4 vCPUs (AMD EPYC), summing to 92 s.", "Together these used 60 vCPU-minutes."]}}